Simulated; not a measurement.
{"material": "amorphous B₃₂Ge₂₃Zr₂₃Si₂₂ oxide", "nominal_atomic_percent": {"B": 11.27, "Ge": 8.1, "O": 64.79, "Si": 7.75, "Zr": 8.1}, "how_its_cells_were_made": "The learned potential PET-MAD-S 1.6 cooled 6 melts of about 99 atoms (starting temperature 3400 to 4400 K) at 94 to 120 K/ps, with its pressure corrected to DFT's, to 45% of their starting temperature, and then to 300 K in a few ps. VASP, in r²SCAN+rVV10 without spin, then relaxed each glass's atoms and volume at 0 K. Springs kept the hot anions from pairing. So fast a quench leaves more disorder than a real glass has, and the composition may really crystallise or unmix.", "cell": "Number 6 of 6. One cell's values scatter about the glass's.", "atoms_in_the_cell": {"B": 12, "Ge": 8, "O": 64, "Si": 7, "Zr": 8}, "structure": {"method": "A learned potential's quench, last relaxed in r²SCAN+rVV10 by our DFT code.", "cubic_cell_side_angstrom": 10.953, "positions_angstrom": {"B": [[2.75, 0.76, 1.52], [10.62, 3.85, 1.16], [0.26, 3.29, 3.66], [9.67, 5.98, 2.0], [1.49, 10.02, 6.98], [6.73, 3.73, 3.25], [7.8, 8.91, 7.69], [7.1, 4.31, 10.17], [3.92, 10.17, 6.22], [5.67, 2.14, 10.23], [6.06, 6.42, 0.02], [7.91, 7.62, 2.5]], "Ge": [[1.57, 2.55, 10.6], [8.73, 0.14, 10.69], [3.41, 7.85, 5.08], [4.4, 6.13, 7.33], [5.83, 8.46, 9.2], [8.13, 1.56, 2.45], [6.61, 3.92, 6.02], [6.78, 9.7, 3.01]], "O": [[6.89, 9.65, 8.43], [7.87, 3.27, 7.14], [7.84, 0.68, 6.44], [4.3, 6.87, 3.97], [6.61, 3.09, 4.47], [10.55, 6.27, 2.99], [3.21, 4.07, 2.63], [9.86, 5.55, 7.62], [10.04, 5.1, 1.0], [1.5, 8.82, 10.31], [1.43, 2.64, 3.97], [3.78, 4.89, 8.36], [7.08, 7.47, 3.59], [6.0, 4.82, 2.96], [0.01, 3.37, 10.87], [8.87, 1.21, 3.99], [8.58, 1.16, 9.28], [2.83, 3.76, 10.52], [10.48, 3.88, 4.61], [5.26, 9.46, 2.24], [4.45, 0.47, 6.24], [4.75, 7.66, 8.1], [0.09, 8.81, 1.52], [4.73, 9.29, 10.28], [1.44, 1.57, 9.21], [0.64, 8.95, 6.91], [7.18, 10.37, 0.02], [7.38, 9.92, 4.63], [7.61, 3.22, 2.31], [1.15, 5.19, 9.17], [10.82, 3.25, 2.33], [3.9, 2.65, 4.76], [10.06, 10.04, 10.35], [0.99, 0.33, 6.99], [5.8, 5.52, 6.39], [3.34, 1.29, 2.65], [1.9, 8.45, 4.46], [5.43, 2.76, 6.87], [9.89, 10.27, 5.34], [5.29, 1.99, 0.56], [9.16, 1.17, 1.11], [6.23, 5.07, 10.93], [6.72, 0.5, 2.44], [8.1, 8.9, 2.09], [2.53, 7.2, 1.9], [2.83, 9.77, 6.96], [8.45, 6.54, 1.86], [5.49, 1.09, 9.35], [0.08, 2.77, 7.27], [2.74, 2.34, 7.08], [6.53, 3.11, 9.69], [5.17, 6.92, 0.93], [8.06, 5.01, 5.39], [1.7, 1.47, 0.98], [3.23, 10.57, 0.96], [9.09, 9.28, 7.61], [4.49, 9.21, 5.42], [6.72, 7.22, 10.06], [3.08, 6.65, 6.32], [8.34, 4.64, 9.84], [3.14, 6.48, 10.3], [9.6, 7.7, 5.5], [7.31, 7.77, 7.13], [10.24, 7.38, 10.29]], "Si": [[2.69, 5.12, 9.58], [10.09, 9.01, 6.34], [4.08, 2.05, 6.24], [10.91, 8.76, 10.82], [2.96, 2.69, 3.44], [1.3, 1.79, 7.61], [8.49, 0.09, 5.11]], "Zr": [[0.92, 7.74, 2.9], [3.15, 8.26, 0.22], [10.16, 5.53, 9.58], [5.37, 10.89, 0.7], [7.11, 1.52, 8.07], [9.72, 4.01, 6.45], [4.35, 5.72, 2.43], [7.77, 6.93, 5.42]]}}, "density": {"method": "The volume that VASP's r²SCAN+rVV10 gave after the learned potential's quench.", "known_error": "It was 4% from the measured density (root mean square) in 45 oxide glasses and dense films.", "g_per_cm3": 3.36}, "thermal_conductivity": {"method": "Calculated by the harmonic theory of Allen and Feldman, in r²SCAN+rVV10 without spin, by our plane-wave PAW DFT code. That relaxed the cell's atoms again at its volume, to 0.003 eV/Å, and found its force constants by perturbation theory, at 500 eV and Γ. They were interpolated to 4×4×4 wavevectors, with the long-ranged forces of the Born charges. A mode's diffusivity sums its couplings to the others by the heat flux, and we gave that sum's delta function a Gaussian's standard deviation of 1.5 meV, which is four spacings of the lower half of the modes. The modes have Bose–Einstein statistics, and the structure is frozen at every temperature. Anharmonicity, the long free paths of sound waves, any electrons' heat and a film's interfaces are left out.", "known_error": "It usually reads low, and it failed its check on films. For about 55 bulk oxide glasses at room temperature, it gave a median 0.8 of the measured value, and 0.65 to 1.1 for eight in ten. About a quarter of those were measured as diffusivities, which we multiplied by our own heat capacities. For 19 oxide and nitride films the median was 0.8 too, but that range was 0.5 to 1.6, and it predicted the changes between one laboratory's films no better than assuming none. In–Zn and In–Ga–Zn oxides read 0.45 to 0.75, and no oxide of Hf or Zr could be checked. Other temperatures are nearly unchecked, and the cold values can be much lower still, as Si₃N₄'s was at 100 K.", "cautions": ["Some of these results are doubtful; see the notes after them."], "at_300_k_w_per_m_k": 0.61, "along_x_y_and_z_at_300_k_w_per_m_k": [0.563, 0.596, 0.67], "by_temperature_w_per_m_k": {"100 K": 0.373, "150 K": 0.472, "200 K": 0.534, "250 K": 0.578, "300 K": 0.61, "400 K": 0.654, "500 K": 0.683, "600 K": 0.703}, "notes_on_the_results": {"cautions": ["In this cell, some interpolated modes away from Γ are imaginary, and are left out."]}}, "dielectric_response": {"method": "Perturbation theory in r²SCAN+rVV10 by our DFT code, on a shifted 2×2×2 mesh, with the ions' part from the harmonic modes at Γ. One soft mode can dominate that part in a cell.", "known_error": "These weren't themselves checked against measurements. In 356 oxide cells both constants were a median 2% above those of a method in VASP, whose static constant erred by about 25% against measured oxides. That one was 1.6 to 1.8 times too high for five of nine films with much La or Zr, and only 0.4 to 0.6 of the four highest measured constants, those of Nb₂O₅, SrTa₂O₆, LaLuO₃ and a bismuth borate.", "electronic_dielectric_constant": 2.86, "static_dielectric_constant": 7.65, "mean_born_charges_e": {"B": 2.35, "Ge": 3.44, "O": -1.82, "Si": 3.55, "Zr": 4.53}}, "run_times": ["r²SCAN+rVV10 relaxation, perturbation theory with a field and Allen–Feldman sums in our DFT code (99 atoms): 510 s on 16 vCPUs (AMD EPYC)."]}